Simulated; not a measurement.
{"formula": "Sn3Sb2Te", "space_group": "Fddd", "property": "Bader charges", "method": {"name": "r²SCAN+rVV10, with Bader's analysis of the density", "program": "our DFT code", "known_error": "In our tests on over 100 crystals, our DFT code's and VASP's mean charges of an element differed by 0.01 e in the median, and by about 0.3 e at most, in perchlorates, where our DFT code's match a calculation with all the electrons."}, "notes": ["A Bader charge is not an oxidation state: in a salt it's usually smaller, and in an alloy it also counts how the atoms share the space.", "Our own script averages the atoms' charges, and gives any maximum of the density on a bond between two like atoms of a non-metal or metalloid to those atoms.", "Electrons between the atoms, as in an electride, count as an atom's unless the density has a maximum there.", "The values leave out spin–orbit coupling."], "structure": {"origin_choice": 2, "cell": {"a": 8.702, "b": 12.34, "c": 26.093}, "sites": [["Sn", "16e", 0.3655, 0.125, 0.125], ["Sn", "32h", 0.1201, 0.3706, 0.2066], ["Sb", "16g", 0.125, 0.125, 0.04], ["Sb", "16g", 0.125, 0.125, 0.3766], ["Te", "16g", 0.125, 0.125, 0.5415]], "relaxed_in": "r²SCAN+rVV10", "starting_structure": "a calculated one from the Alexandria database"}, "values": {"mean_charges_e": {"Sn": 0.46, "Sb": -0.41, "Te": -0.56}, "mean_basin_volumes_Å3": {"Sn": 25.4, "Sb": 32.0, "Te": 34.9}}, "ground_state": {"method": "r²SCAN+rVV10", "program": "our DFT code", "energy_above_hull_meV_per_atom": 24, "magnetic_order": "none"}, "run_times": {"this_property": ["Our DFT code, r²SCAN+rVV10 single point with Bader charges (24 atoms, 135 k-points): 44 s on 16 vCPUs (Intel Xeon)."]}}